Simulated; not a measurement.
{"formula": "BaSrCaMgSi2O8", "space_group": "P3m1", "property": "infrared spectrum", "method": {"name": "r²SCAN, from the harmonic vibrations at Γ and the Born charges", "program": "dft", "known_error": "In our tests of r²SCAN on 200 measured infrared and Raman lines of 41 crystals, half of the frequencies were within 1.6% and nine in ten within 7%, soft ones worst, but no intensity was compared with a measurement."}, "notes": ["By symmetry, the optical modes are 11A1 + 13E, seen in both Raman and infrared spectra; and 2A2, seen in neither.", "Only a few kinds of bond are examined in naming a mode's motion, so it may also stretch others.", "The lines are at their harmonic, transverse frequencies, and a negative one is imaginary. Stability away from Γ wasn't calculated. Intensities are areas, averaged over directions and for a mole of the formula as it's written. A relative one has the largest as 100, and is null where symmetry forbids the line. Brackets give the direction of the field that is absorbed. Only the main shares of the kinetic energy are given.", "The remaining notes are on the crystal's structure and ground state.", "The gap in r²SCAN is typically 20 to 30% too narrow, by our tests."], "caution": "Some of these results are doubtful; see the notes after them.", "values": {"infrared_active_lines": 24, "strongest_line_cm-1": null, "as_calculated_for_the_unstable_structure": {"strongest_line_cm-1": 902, "its_intensity_km_per_mol": 2709, "total_intensity_km_per_mol": 9118, "highest_polar_longitudinal_frequency_cm-1": 1087, "lines": [{"frequency_cm-1": -136, "symmetry": "A2", "relative_intensity": null, "raman_active": false, "kinetic_energy": "O 100%", "motion": "turns SiO₄ groups"}, {"frequency_cm-1": 66, "symmetry": "E (⊥ c)", "relative_intensity": 16, "raman_active": true, "kinetic_energy": "Ca 70%, O 20%"}, {"frequency_cm-1": 86, "symmetry": "E (⊥ c)", "relative_intensity": 22, "raman_active": true, "kinetic_energy": "Ba 52%, O 34%"}, {"frequency_cm-1": 124, "symmetry": "E (⊥ c)", "relative_intensity": 1, "raman_active": true, "kinetic_energy": "O 47%, Sr 35%"}, {"frequency_cm-1": 148, "symmetry": "E (⊥ c)", "relative_intensity": 19, "raman_active": true, "kinetic_energy": "O 55%, Sr 38%"}, {"frequency_cm-1": 152, "symmetry": "A1 (∥ c)", "relative_intensity": 1, "raman_active": true, "kinetic_energy": "Ba 50%, Sr 41%"}, {"frequency_cm-1": 157, "symmetry": "A2", "relative_intensity": null, "raman_active": false, "kinetic_energy": "O 100%", "motion": "turns SiO₄ groups"}, {"frequency_cm-1": 172, "symmetry": "A1 (∥ c)", "relative_intensity": 0, "raman_active": true, "kinetic_energy": "Ca 54%, Ba 15%"}, {"frequency_cm-1": 189, "symmetry": "E (⊥ c)", "relative_intensity": 0, "raman_active": true, "kinetic_energy": "O 77%", "motion": "turns SiO₄ groups"}, {"frequency_cm-1": 224, "symmetry": "A1 (∥ c)", "relative_intensity": 27, "raman_active": true, "kinetic_energy": "O 35%, Ca 30%, Sr 16%"}, {"frequency_cm-1": 224, "symmetry": "E (⊥ c)", "relative_intensity": 0, "raman_active": true, "kinetic_energy": "O 82%, Si 17%"}, {"frequency_cm-1": 304, "symmetry": "A1 (∥ c)", "relative_intensity": 0, "raman_active": true, "kinetic_energy": "O 63%, Si 28%", "motion": "shifts SiO₄ groups"}, {"frequency_cm-1": 338, "symmetry": "E (⊥ c)", "relative_intensity": 23, "raman_active": true, "kinetic_energy": "O 57%, Mg 41%"}, {"frequency_cm-1": 373, "symmetry": "E (⊥ c)", "relative_intensity": 15, "raman_active": true, "kinetic_energy": "O 59%, Mg 39%", "motion": "bends SiO₄ groups"}, {"frequency_cm-1": 376, "symmetry": "A1 (∥ c)", "relative_intensity": 25, "raman_active": true, "kinetic_energy": "Mg 82%", "motion": "stretches Mg–O"}, {"frequency_cm-1": 390, "symmetry": "E (⊥ c)", "relative_intensity": 0, "raman_active": true, "kinetic_energy": "O 97%", "motion": "bends SiO₄ groups"}, {"frequency_cm-1": 505, "symmetry": "E (⊥ c)", "relative_intensity": 8, "raman_active": true, "kinetic_energy": "O 56%, Si 37%", "motion": "bends SiO₄ groups"}, {"frequency_cm-1": 511, "symmetry": "E (⊥ c)", "relative_intensity": 4, "raman_active": true, "kinetic_energy": "O 67%, Si 30%", "motion": "bends SiO₄ groups"}, {"frequency_cm-1": 514, "symmetry": "A1 (∥ c)", "relative_intensity": 9, "raman_active": true, "kinetic_energy": "O 64%, Si 33%", "motion": "bends SiO₄ groups"}, {"frequency_cm-1": 566, "symmetry": "A1 (∥ c)", "relative_intensity": 0, "raman_active": true, "kinetic_energy": "O 77%, Si 18%", "motion": "bends SiO₄ groups"}, {"frequency_cm-1": 880, "symmetry": "E (⊥ c)", "relative_intensity": 0, "raman_active": true, "kinetic_energy": "O 60%, Si 40%", "motion": "stretches Si–O antisymmetrically"}, {"frequency_cm-1": 881, "symmetry": "A1 (∥ c)", "relative_intensity": 0, "raman_active": true, "kinetic_energy": "O 98%", "motion": "stretches Si–O symmetrically"}, {"frequency_cm-1": 894, "symmetry": "A1 (∥ c)", "relative_intensity": 4, "raman_active": true, "kinetic_energy": "O 97%", "motion": "stretches Si–O symmetrically"}, {"frequency_cm-1": 902, "symmetry": "E (⊥ c)", "relative_intensity": 100, "raman_active": true, "kinetic_energy": "O 61%, Si 39%", "motion": "stretches Si–O antisymmetrically"}, {"frequency_cm-1": 978, "symmetry": "A1 (∥ c)", "relative_intensity": 37, "raman_active": true, "kinetic_energy": "O 58%, Si 41%", "motion": "stretches Si–O antisymmetrically"}, {"frequency_cm-1": 1031, "symmetry": "A1 (∥ c)", "relative_intensity": 23, "raman_active": true, "kinetic_energy": "O 56%, Si 44%", "motion": "stretches Si–O antisymmetrically"}]}}, "structure": {"cell": {"a": 5.463, "c": 6.908}, "sites": [["Ba", "1a", 0, 0, 0], ["Sr", "1b", "1/3", "2/3", 0.3441], ["Ca", "1c", "2/3", "1/3", 0.6645], ["Mg", "1a", 0, 0, 0.5009], ["Si", "1b", "1/3", "2/3", 0.7739], ["Si", "1c", "2/3", "1/3", 0.2262], ["O", "1b", "1/3", "2/3", 0.0046], ["O", "1c", "2/3", "1/3", 0.9923], ["O", "3d", 0.1747, 0.8253, 0.6783], ["O", "3d", 0.8247, 0.1753, 0.3231]], "relaxed_in": "r²SCAN", "starting_structure": "a calculated one from the Materials Project"}, "ground_state": {"method": "r²SCAN", "program": "dft", "energy_above_hull_meV_per_atom": 14, "magnetic_order": "none"}, "notes_on_the_results": {"notes": ["No line or strength counts as a value, since the structure is unstable.", "The Born charges, as means over directions and each element's atoms, are 2.70 for Ba, 2.54 for Sr, 2.55 for Ca, 2.23 for Mg, 2.89 for Si and −1.98 for O. A line's dipole needn't follow from the mean Born charges, since their principal values run from −2.71 to −1.56 for O.", "An imaginary frequency means that in r²SCAN the crystal would distort along that vibration. Moving the atoms along the vibration at 136i cm⁻¹ would lower the space group to P3."]}, "run_times": {"this_property": ["r²SCAN DFPT Γ-point phonons, permittivity and Born charges with their ground state (14 atoms, 72 k-points, further k-points of its own for the field's response): 17 s on 16 vCPUs (AMD EPYC)."]}}